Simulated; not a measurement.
{"material": "WSTe on WSSe", "family": "stacked monolayers of transition-metal dichalcogenides", "design": {"first": "WSSe", "second": "WSTe"}, "what": "The band offsets of one monolayer on another. The barrier for an electron is the second sheet's conduction edge less the first's, and for a hole the first's valence edge less the second's. Where a sheet's two faces are of different elements, the one named last faces the other sheet. A polar sheet's free structure may be given either way up. No sheet's stability was tested. Structures are Cartesian, in Å.", "method": "Each free sheet is relaxed in r²SCAN+rVV10 within its structure type, after a rough relaxation in PBEsol. Its band edges against the vacuum are HSE06's, with r²SCAN's shift by spin–orbit coupling. A slightly strained common cell, relaxed in r²SCAN+rVV10, adds the dipole that joining makes. It stands for a twisted or incommensurate stack, on which the spacing and binding depend. The sheets' mixing of states and screening of each other are left out, as are excitons, and an alloy is one ordered cell. All is in VASP, without spin polarisation.", "check_against_measurements": {"summary": "Five measured barriers for electrons, all between dichalcogenides of Mo, W or Pt, were missed by 0.07 eV on average, and the difference between two that share a sheet by 0.13 eV, against 0.29 for predicting no change. Three are differences of excitons' energies that neglect their binding, so are probably too small (Baranowski 2017, Catanzaro 2023, Zhao 2024), one is converted from a valence offset (Li 2021, with Goryca 2019's gaps), and the only one from tunnelling spectra was missed by 0.26 eV (Zhang 2025). No polar sheet, no sheet of Zr, Hf or Pd, and no gap or binding energy was checked.", "properties": {"barrier for electrons": {"bar": "missed, with only five measured junctions and four independent changes, where it asks for six of each (their error in a change was 0.13 eV, against 0.29 for predicting none)", "least_change_taken_as_resolved": "0.3 eV"}}, "failed": {"barrier for holes": "an error in a change of 1.12 eV, against a bar of 0.35 and 1.07 for predicting no change, mostly through three doubtful measurements among nine"}}, "first": {"name": "WSSe", "formula": "WSeS", "structure_type": "trigonal prisms, like MoS₂", "edges_against_the_facing_vacuum_eV": {"r2SCAN": {"valence": -5.272, "conduction": -3.432}, "HSE06": {"valence": -5.459, "conduction": -3.272}, "HSE06_with_spin_orbit_shift": {"valence": -5.229, "conduction": -3.325}}, "edges_in_this_cell's_zone": ["K", "K"], "gap_eV": 1.904, "least_direct_gap_eV": 1.904, "vacuum_rise_from_far_to_facing_side_eV": -0.709, "before_relaxing": {"symbols": ["S", "W", "Se"], "cell": [[3.1702, 0.0, 0.0], [-1.5851, 2.745474, 0.0], [0.0, 0.0, 17.387262]], "positions": [[0.0, 1.830316, 7.0], [0.0, 0.0, 8.583144], [0.0, 1.830316, 10.387262]]}, "relaxed": {"symbols": ["S", "W", "Se"], "cell": [[3.237731, 0.0, 0.0], [-1.618866, 2.803957, 0.0], [0.0, 0.0, 17.230382]], "positions": [[-0.0, 1.869305, 7.0], [-0.0, 0.0, 8.529773], [-0.0, 1.869305, 10.230382]]}}, "second": {"name": "WSTe", "formula": "WTeS", "structure_type": "trigonal prisms, like MoS₂", "edges_against_the_facing_vacuum_eV": {"r2SCAN": {"valence": -4.419, "conduction": -3.064}, "HSE06": {"valence": -4.64, "conduction": -2.903}, "HSE06_with_spin_orbit_shift": {"valence": -4.597, "conduction": -2.948}}, "edges_in_this_cell's_zone": ["0.06 Å⁻¹ from Γ", "K"], "gap_eV": 1.649, "least_direct_gap_eV": 1.746, "vacuum_rise_from_far_to_facing_side_eV": -1.481, "before_relaxing": {"symbols": ["S", "W", "Te"], "cell": [[3.1702, 0.0, 0.0], [-1.5851, 2.745474, 0.0], [0.0, 0.0, 17.635568]], "positions": [[0.0, 1.830316, 7.0], [0.0, 0.0, 8.583144], [0.0, 1.830316, 10.635568]]}, "relaxed": {"symbols": ["S", "W", "Te"], "cell": [[3.349885, 0.0, 0.0], [-1.674943, 2.901086, 0.0], [0.0, 0.0, 17.371237]], "positions": [[-0.0, 1.934057, 7.0], [-0.0, 0.0, 8.476005], [-0.0, 1.934057, 10.371237]]}}, "alignment": "type II, with electrons in WSSe and holes in WSTe, 1.33 eV apart", "barriers_from_first_into_second_eV": {"electron": 0.322, "hole": -0.576}, "stack": {"principal_strains": [[-0.003, -0.003], [0.003, 0.003]], "spacing_A": 3.796, "rigid_binding_meV_per_A2": 18.25, "rise_of_second_sheet_by_the_dipole_eV": -0.056, "before_relaxing": {"symbols": ["S", "W", "Se", "S", "W", "Se", "S", "W", "Se", "S", "W", "Se", "S", "W", "Se", "S", "W", "Se", "S", "W", "Se", "S", "W", "Se", "S", "W", "Se", "S", "W", "Se", "S", "W", "Se", "S", "W", "Se", "S", "W", "Se", "S", "W", "Te", "S", "W", "Te", "S", "W", "Te", "S", "W", "Te", "S", "W", "Te", "S", "W", "Te", "S", "W", "Te", "S", "W", "Te", "S", "W", "Te", "S", "W", "Te", "S", "W", "Te", "S", "W", "Te"], "cell": [[11.639125, 0.0, 0.0], [-5.819562, 10.079779, 0.0], [0.0, 0.0, 24.030619]], "positions": [[-1.342975, 8.012131, 7.0], [-2.685951, 9.304411, 8.529773], [-1.342975, 8.012131, 10.230382], [1.790635, 7.236764, 7.0], [0.447659, 8.529043, 8.529773], [1.790635, 7.236764, 10.230382], [4.924246, 6.461396, 7.0], [3.58127, 7.753676, 8.529773], [4.924246, 6.461396, 10.230382], [8.057857, 5.686028, 7.0], [6.714881, 6.978308, 8.529773], [8.057857, 5.686028, 10.230382], [-0.447658, 4.910661, 7.0], [-1.790634, 6.202941, 8.529773], [-0.447658, 4.910661, 10.230382], [2.685952, 4.135293, 7.0], [1.342976, 5.427573, 8.529773], [2.685952, 4.135293, 10.230382], [5.819563, 3.359926, 7.0], [4.476587, 4.652205, 8.529773], [5.819563, 3.359926, 10.230382], [8.953174, 2.584558, 7.0], [7.610198, 3.876838, 8.529773], [8.953174, 2.584558, 10.230382], [0.447659, 1.809191, 7.0], [-0.895317, 3.10147, 8.529773], [0.447659, 1.809191, 10.230382], [3.581269, 1.033823, 7.0], [2.238294, 2.326103, 8.529773], [3.581269, 1.033823, 10.230382], [6.71488, 0.258455, 7.0], [5.371904, 1.550735, 8.529773], [6.71488, 0.258455, 10.230382], [4.028929, 9.562866, 7.0], [8.505515, 0.775368, 8.529773], [4.028929, 9.562866, 10.230382], [-4.476586, 8.787499, 7.0], [0.0, 0.0, 8.529773], [-4.476586, 8.787499, 10.230382], [8.069417, 0.17, 17.030619], [9.039344, 1.849963, 15.554614], [8.069417, 0.17, 13.659382], [5.159636, 5.20989, 17.030619], [6.129563, 6.889852, 15.554614], [5.159636, 5.20989, 13.659382], [5.159636, 1.849964, 17.030619], [6.129563, 3.529926, 15.554614], [5.159636, 1.849964, 13.659382], [-0.659927, 8.569816, 17.030619], [6.129563, 0.17, 15.554614], [-0.659927, 8.569816, 13.659382], [2.249855, 6.889853, 17.030619], [3.219782, 8.569815, 15.554614], [2.249855, 6.889853, 13.659382], [2.249854, 3.529927, 17.030619], [3.219782, 5.209889, 15.554614], [2.249854, 3.529927, 13.659382], [2.249854, 0.17, 17.030619], [3.219782, 1.849963, 15.554614], [2.249854, 0.17, 13.659382], [-0.659927, 5.20989, 17.030619], [0.310001, 6.889852, 15.554614], [-0.659927, 5.20989, 13.659382], [-0.659927, 1.849964, 17.030619], [0.31, 3.529926, 15.554614], [-0.659927, 1.849964, 13.659382], [5.159636, 8.569816, 17.030619], [0.31, 0.17, 15.554614], [5.159636, 8.569816, 13.659382], [-3.569708, 6.889853, 17.030619], [-2.599781, 8.569815, 15.554614], [-3.569708, 6.889853, 13.659382], [8.069417, 3.529927, 17.030619], [-2.599781, 5.209889, 15.554614], [8.069417, 3.529927, 13.659382]]}, "relaxed": {"symbols": ["S", "W", "Se", "S", "W", "Se", "S", "W", "Se", "S", "W", "Se", "S", "W", "Se", "S", "W", "Se", "S", "W", "Se", "S", "W", "Se", "S", "W", "Se", "S", "W", "Se", "S", "W", "Se", "S", "W", "Se", "S", "W", "Se", "S", "W", "Te", "S", "W", "Te", "S", "W", "Te", "S", "W", "Te", "S", "W", "Te", "S", "W", "Te", "S", "W", "Te", "S", "W", "Te", "S", "W", "Te", "S", "W", "Te", "S", "W", "Te", "S", "W", "Te"], "cell": [[11.639125, 0.0, 0.0], [-5.819562, 10.079779, 0.0], [0.0, 0.0, 24.402596]], "positions": [[-1.343013, 8.012215, 7.000321], [-2.68574, 9.304824, 8.534933], [-1.344306, 8.01126, 10.237979], [1.791138, 7.237011, 7.00012], [0.447217, 8.529192, 8.533934], [1.789213, 7.237708, 10.236109], [4.925403, 6.461599, 7.001431], [3.581542, 7.753885, 8.53439], [4.9245, 6.462901, 10.240674], [8.058502, 5.685489, 7.001472], [6.715902, 6.977954, 8.535302], [8.059138, 5.683622, 10.240628], [-0.447247, 4.910365, 7.0], [-1.790416, 6.202584, 8.533661], [-0.446709, 4.908999, 10.235147], [2.686783, 4.135902, 7.001187], [1.343286, 5.427751, 8.532871], [2.687863, 4.137859, 10.238102], [5.820015, 3.359994, 7.001834], [4.478006, 4.65331, 8.534847], [5.821102, 3.360416, 10.242471], [8.953296, 2.5838, 7.001598], [7.611181, 3.875779, 8.53532], [8.954564, 2.582609, 10.241643], [0.448071, 1.80934, 7.000482], [-0.894857, 3.100658, 8.533926], [0.45028, 1.80974, 10.238829], [3.581228, 1.034403, 7.001616], [2.239328, 2.327012, 8.534605], [3.581989, 1.034728, 10.242078], [6.714544, 0.258476, 7.001694], [5.371613, 1.551111, 8.535551], [6.713113, 0.258437, 10.242156], [4.029138, 9.56262, 7.000666], [8.504974, 0.774774, 8.535289], [4.02769, 9.56344, 10.240435], [-4.475954, 8.787412, 7.000645], [0.000429, -0.000183, 8.534785], [-4.476051, 8.786797, 10.240575], [8.069577, 0.170018, 17.402229], [9.037666, 1.85045, 15.928493], [8.070599, 0.170722, 14.034277], [5.159545, 5.209989, 17.402279], [6.128074, 6.889724, 15.928218], [5.15951, 5.207594, 14.034734], [5.159525, 1.849871, 17.402093], [6.127954, 3.529617, 15.928402], [5.160328, 1.849373, 14.033188], [-0.660017, 8.569855, 17.402412], [6.129013, 0.17037, 15.928606], [-0.657166, 8.571467, 14.036725], [2.249963, 6.889898, 17.402556], [3.219159, 8.570025, 15.92869], [2.251687, 6.888321, 14.038561], [2.249727, 3.529729, 17.402464], [3.218612, 5.208958, 15.929384], [2.248609, 3.527744, 14.037471], [2.249675, 0.169841, 17.40238], [3.218616, 1.849156, 15.928566], [2.250044, 0.170176, 14.034673], [-0.660077, 5.209941, 17.402596], [0.309119, 6.89019, 15.929996], [-0.660894, 5.211411, 14.039402], [-0.659945, 1.849842, 17.402412], [0.308074, 3.529599, 15.929566], [-0.662242, 1.850718, 14.035791], [5.1597, 8.569877, 17.402431], [0.308599, 0.169904, 15.928123], [5.1601, 8.569109, 14.034852], [-3.569945, 6.890049, 17.402417], [-2.600892, 8.570141, 15.928492], [-3.569484, 6.891338, 14.035559], [8.069296, 3.530044, 17.402174], [-2.601939, 5.210438, 15.929061], [8.067799, 3.531251, 14.034113]]}}, "run_times": ["r²SCAN+rVV10 relaxation of a free sheet in VASP, on 10×10 k-points, 2 runs (3 atoms): 247 to 328 s each on 16 vCPUs (Intel Xeon).", "r²SCAN and HSE06 bands of a free sheet in VASP, on 18×18 k-points, 2 runs (3 atoms): 421 to 591 s each on 16 vCPUs (AMD EPYC).", "r²SCAN bands of a free sheet with spin–orbit coupling in VASP, on 36×36 k-points, 2 runs (3 atoms): 406 to 524 s each on 16 vCPUs (AMD EPYC, Intel Xeon).", "r²SCAN+rVV10 search for the stack's spacing in VASP, on 2×2 k-points (75 atoms): 6,355 s on 60 vCPUs (Intel Xeon).", "r²SCAN+rVV10 relaxation of the stack in VASP, on 2×2 k-points (75 atoms): 778 s on 60 vCPUs (Intel Xeon).", "r²SCAN+rVV10 energy and dipole of the stack in VASP, on 2×2 k-points (75 atoms): 602 s on 60 vCPUs (AMD EPYC).", "r²SCAN+rVV10 energy and dipole of the stack's lower sheet in VASP, on 2×2 k-points (39 atoms): 172 s on 60 vCPUs (Intel Xeon).", "r²SCAN+rVV10 energy and dipole of the stack's upper sheet in VASP, on 2×2 k-points (36 atoms): 1,056 s on 60 vCPUs (AMD EPYC)."]}